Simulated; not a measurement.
{"subject": "A step of wet etching: the Ti–O bond of Ti(OH)₂F–OTi(OH)₃, attacked in water by HF with H₃O⁺, with 3 further water molecules", "context": "The cluster is a free molecule that stands for one site of TiO₂, with no lattice to hold it. A metal starts with at most four neighbours here, fewer than it has in many solids, and so may react far more easily than its film. Its levels include its uptake of water, which is taken to be fast, so they aren't like for like with a nonmetal's. It can take up only the case's own few waters, which it shares with any second metal, so it may still have too few. The etchant is met in acidified HF. Clusters and etchants are crossed systematically, so this needn't be a workable etch, and one step's rate isn't a film's etch rate.", "cluster_smiles": "[OH][Ti]([OH])([OH])[O:2][Ti:1]([OH])([OH])[F]", "etchant_smiles": "[FH:3].[OH3+]", "numbered_atoms": "1 is the centre, 2 leaves it, and 3 or an atom like it attacks. Protons on N, O, S and halogens are free to move, so the names are of the starting forms.", "total_charge": 1, "method": {"search": "A learned potential (OrbMol-v2), with a correction for the solvent that we fitted to DFT, searched at random for the complexes, intermediates and saddles, with protons passing directly or by way of the other molecules. It kept only paths on which the named etchant breaks the named bond, though a water may bind the centre too, and which leave the cluster's other bonds whole. So an attack by another of the molecules, on another bond or on a capping group may be faster. It also left out structures with a further bridge to a metal, which can be much lower. Most of that search ran on a quicker network that we taught to copy the potential, which then refined the lowest. A second search tried more of the waters on each metal, and other ways of sharing them and their protons, at the minima and saddles of the likelier paths, and a third did so again at those that then seemed to decide the barrier. DFT converged those that seemed clearly lower, and ωB97M-V chose among them. B3LYP-D4 binds each of a metal's ligands about 10 kJ/mol more weakly than ωB97M-V. That, and its liking for H₃O⁺, were then allowed for in choosing those forms, the paths and the side wells. All structures are closed shells, so no path by way of radicals, or of the solid's own electrons and holes, was searched.", "structures_and_vibrations": "B3LYP-D4 in PySCF, in a C-PCM continuum of water with SMD's radii (but at least 2 Å for metals), then converged the lowest candidates, followed each saddle downhill to both its ends by relaxations in short steps, and gave the vibrations, by differences of its forces. Its basis is def2-SVP on H to F, and def2-TZVP on heavier atoms without the main groups' f functions, with diffuse functions on N, chalcogens and halogens. Every structure, vibration and energy here is from DFT or beyond. ", "energies": "Final energies are single points by PySCF, in the def2-TZVPD basis with density fitting, in SMD's continuum of water at 25 °C, with SMD18's radii for Br and I and at least 2 Å for each metal. Elements past Kr have def2's scalar-relativistic core potentials, and there is no other relativity, no spin–orbit coupling and no counterpoise correction. The second continuum is C-PCM, with 1.2 times the van der Waals radii (1.32 Å for H, and at least 2.4 Å for metals) and no surface tensions. The values in a vacuum are on the same structures. There most ions with two or more negative charges don't bind their last electrons, which only the basis holds in. CCSD(T) is a composite estimate of its basis limit in a vacuum, with ωB97M-V's solvation energy added: Hartree–Fock in quadruple zeta, MP2's correlation extrapolated from triple and quadruple zeta (both by PySCF), and Psi4's DLPNO-CCSD(T) less its local MP2 in triple zeta, with its normal cut-offs, but for a tight one on pairs and looser ones on triples. The bases are jun-cc-pV(n+d)Z for H, B to F and Al to Cl, cc-pwCVnZ for the d block, and aug-cc-pwCVnZ less its highest diffuse shell for the heavier p block, with core potentials from Cu on. The d block's outer cores and the heavier p block's d shells are correlated, and other cores are frozen. On 14 small reactions of ours, the local approximation was 0.014 eV (0.6% of their mean size) from canonical CCSD(T) on average, and at most 0.04 eV (3%), and bound every complex a little too weakly.", "charges_and_bond_orders": "Charges, Wiberg's bond orders (both in intrinsic atomic orbitals) and frontier levels are ωB97M-V's in SMD. Atoms are numbered by their lines in that point's own structure, and angles are in degrees.", "free_energies": "A free energy adds to each method's energy the zero-point and thermal terms of a rigid rotor and harmonic oscillator, with Grimme's free-rotor entropy for soft modes, at 1 mol/L. Each state is the lowest arrangement that was found for it, with no symmetry number or entropy of conformers, so values are for one bond. Changes of conformer and of hydrogen bonds, the moves of protons away from an intermediate's centre or within the reactants' and products' complexes, and a metal's uptake of water are all taken to be fast.", "barriers_and_rates": "The barrier is the largest rise in free energy along the path, from the separate reactants, their complex, or any intermediate that is reached before that rise's top. B3LYP-D4, with estimated thermal terms, judges which minima off the path are so reached. But where such a minimum seemed deep enough to raise the barrier, and its way in lay within about 30 kJ/mol of that top, ωB97M-V at 25 °C settles it for all methods. Every method's barrier is along the path that is lowest by ωB97M-V, which needn't be its own lowest. Rates are Eyring's, with no tunnelling or recrossing. The continuum is that of pure water at 25 °C at every temperature, which is a rough stand-in for a hot or concentrated bath, and its own entropy is counted in the energy. Bringing molecules together costs a gas's entropy here, so a barrier from the separate reactants probably grows too fast with temperature, by roughly 15 kJ/mol in 100 K, and these rates give no reliable activation energy."}, "known_errors": "These calculations missed their check against measurements, in every method. On 31 measured rates of molecules in water, ωB97M-V's barriers are 13 kJ/mol (17%) off on average, which is over a hundredfold in rate. It orders 49 of 53 clearly different pairs of molecules' rates rightly, but its differences are about as far off as the measured ones are large. Against 19 etch rates of Si, Ge and their compounds, each taken as one site's barrier, it's 27 kJ/mol (30%) off, and orders only 16 of 21 clear pairs rightly, so it doesn't predict selectivities. Its 22 activation energies are 30 kJ/mol (51%) too low on average. No molecule tested an oxidation, fluoride's attack on Si, or any bond of Si or Ge but Si–O, and nothing tested HfO₂, ZrO₂, a low-k film or any III–V compound but AlN. For metals, ωB97M-V's barriers are 15 kJ/mol (29%) too low on average for eight exchanges on dissolved Al and Ga. Against nine etch rates of metals' oxides they are 44 (54%) too low, and order only 8 of 14 clear pairs rightly. In our own tests, three new searches in place of the one, with an earlier and less thorough way of following them up, moved 102 barriers by 4 kJ/mol (6%) on average, 13 of them by over 10, and by at most 26. Converging and vibrating the structures again in a triple-zeta basis on every atom moved 21 smaller cases' barriers by 1.2 kJ/mol (1.4%) on average, and by at most 4. The forces leave out the grid's response. Adding it, on a finer grid, moved 34 structures' free energies by 0.3 kJ/mol on average (0.4% of a typical barrier), and by at most 3.", "separate_reactants": {"about": "The zero of every level is the cluster alone at 1 mol/L, and the etchant together with its waters at 1 mol/L, each in the continuum. That leaves out the coming together of HF and H₃O⁺ from a dilute bath, whose free energy is +21 kJ/mol by ωB97M-V at 1 mol/L, from three waters round each. Its metal has taken up no more water there, so the other levels include any that it then binds.", "cluster": {"centre": "Ti6", "centre's_charge": 1.58, "centre's_neighbours": [{"atoms": "Ti6–O5", "group": "O(Ti), which leaves", "length_ang": 1.784, "bond_order": 1.05, "charge": -0.74, "hydrogen_bonds_accepted": 0}, {"atoms": "Ti6–O7", "group": "OH", "length_ang": 1.8, "bond_order": 1.02, "charge": -0.77, "hydrogen_bonds_accepted": 0, "angle_from_the_leaving_atom": 112}, {"atoms": "Ti6–O8", "group": "OH", "length_ang": 1.827, "bond_order": 0.93, "charge": -0.79, "hydrogen_bonds_accepted": 1, "angle_from_the_leaving_atom": 105}, {"atoms": "Ti6–F9", "group": "F", "length_ang": 1.811, "bond_order": 0.76, "charge": -0.53, "hydrogen_bonds_accepted": 0, "angle_from_the_leaving_atom": 110}], "highest_filled_eV": -11.323, "lowest_empty_eV": 0.378}, "etchant_with_its_waters": {"molecules": "HF + H₃O⁺ + 3 H₂O", "highest_filled_eV": -12.274, "imaginary_modes_counted_as_real_per_cm": ["30i"]}}, "mechanism": "binding first: the metal takes a new group, beside its waters or in place of one, and the bond breaks afterwards", "lowest_path_found": [{"point": "the reactants' complex", "molecules": "Ti₂H₁₅O₁₀F²⁺ + F⁻", "free_energy_at_25_C_kJ_per_mol": {"ωB97M-V": -53.1, "PBE0-D3(BJ)": -24.0, "r²SCAN-D4": -43.2, "LC-ωPBE-D3(BJ)": -41.1, "ωB97M-V in C-PCM": -63.6}, "energy_without_thermal_terms_by_ωB97M-V_kJ_per_mol": -139.8, "centre": "Ti6", "centre's_charge": 1.53, "centre's_neighbours": [{"atoms": "Ti6–O5", "group": "O(Ti), which leaves", "length_ang": 1.767, "bond_order": 1.16, "charge": -0.66, "hydrogen_bonds_accepted": 0}, {"atoms": "Ti6–O7", "group": "OH₂", "length_ang": 2.223, "bond_order": 0.25, "charge": -0.72, "hydrogen_bonds_accepted": 0, "angle_from_the_leaving_atom": 165}, {"atoms": "Ti6–O8", "group": "OH₂", "length_ang": 2.185, "bond_order": 0.28, "charge": -0.72, "hydrogen_bonds_accepted": 0, "angle_from_the_leaving_atom": 87}, {"atoms": "Ti6–F9", "group": "F", "length_ang": 1.828, "bond_order": 0.75, "charge": -0.53, "hydrogen_bonds_accepted": 0, "angle_from_the_leaving_atom": 102}, {"atoms": "Ti6–O12", "group": "OH", "length_ang": 1.824, "bond_order": 1.0, "charge": -0.76, "hydrogen_bonds_accepted": 0, "angle_from_the_leaving_atom": 103}, {"atoms": "Ti6–O14", "group": "OH₂", "length_ang": 2.119, "bond_order": 0.35, "charge": -0.73, "hydrogen_bonds_accepted": 0, "angle_from_the_leaving_atom": 95}]}, {"point": "saddle 1", "what": "Between the two ends of its descents, Ti6–F10 forms and H20 moves from F10 to O4.", "unstable_mode_per_cm": "120i", "that_mode_mostly_changes": ["Ti6–F10", "O4–H20"], "free_energy_at_25_C_kJ_per_mol": {"ωB97M-V": -24.7, "PBE0-D3(BJ)": 0.8, "r²SCAN-D4": -20.2, "LC-ωPBE-D3(BJ)": -9.9, "ωB97M-V in C-PCM": -45.4}, "energy_without_thermal_terms_by_ωB97M-V_kJ_per_mol": -101.7, "centre": "Ti6", "centre's_charge": 1.53, "centre's_neighbours": [{"atoms": "Ti6–O5", "group": "O(Ti), which leaves", "length_ang": 1.843, "bond_order": 0.89, "charge": -0.73, "hydrogen_bonds_accepted": 0}, {"atoms": "Ti6–O7", "group": "OH", "length_ang": 1.824, "bond_order": 1.0, "charge": -0.77, "hydrogen_bonds_accepted": 0, "angle_from_the_leaving_atom": 99}, {"atoms": "Ti6–O8", "group": "OH", "length_ang": 1.89, "bond_order": 0.78, "charge": -0.79, "hydrogen_bonds_accepted": 1, "angle_from_the_leaving_atom": 94}, {"atoms": "Ti6–F9", "group": "F", "length_ang": 1.863, "bond_order": 0.66, "charge": -0.57, "hydrogen_bonds_accepted": 0, "angle_from_the_leaving_atom": 159}, {"atoms": "Ti6–F10", "group": "FH", "length_ang": 2.4, "bond_order": 0.15, "charge": -0.55, "hydrogen_bonds_accepted": 0, "angle_from_the_leaving_atom": 82}, {"atoms": "Ti6–O11", "group": "OH₂", "length_ang": 2.154, "bond_order": 0.32, "charge": -0.71, "hydrogen_bonds_accepted": 0, "angle_from_the_leaving_atom": 85}], "other_changing_bonds": [{"atoms": "O4–H20", "length_ang": 1.335, "bond_order": 0.3}, {"atoms": "F10–H20", "length_ang": 1.048, "bond_order": 0.5}]}, {"point": "intermediate 1", "what": "an intermediate with the bond whole, and a new group other than water on the metal", "molecules": "Ti₂H₁₃O₉F₂⁺ + H₂O", "free_energy_at_25_C_kJ_per_mol": {"ωB97M-V": -94.6, "PBE0-D3(BJ)": -62.8, "r²SCAN-D4": -81.9, "LC-ωPBE-D3(BJ)": -79.9, "ωB97M-V in C-PCM": -116.2}, "energy_without_thermal_terms_by_ωB97M-V_kJ_per_mol": -178.9, "centre": "Ti6", "centre's_charge": 1.58, "centre's_neighbours": [{"atoms": "Ti6–O5", "group": "O(Ti), which leaves", "length_ang": 1.875, "bond_order": 0.77, "charge": -0.68, "hydrogen_bonds_accepted": 0}, {"atoms": "Ti6–O1", "group": "OH₂", "length_ang": 2.16, "bond_order": 0.31, "charge": -0.72, "hydrogen_bonds_accepted": 0, "angle_from_the_leaving_atom": 83}, {"atoms": "Ti6–O7", "group": "OH₂", "length_ang": 2.184, "bond_order": 0.3, "charge": -0.73, "hydrogen_bonds_accepted": 0, "angle_from_the_leaving_atom": 85}, {"atoms": "Ti6–F9", "group": "F", "length_ang": 1.823, "bond_order": 0.77, "charge": -0.51, "hydrogen_bonds_accepted": 0, "angle_from_the_leaving_atom": 96}, {"atoms": "Ti6–F10", "group": "F", "length_ang": 1.85, "bond_order": 0.7, "charge": -0.55, "hydrogen_bonds_accepted": 0, "angle_from_the_leaving_atom": 163}, {"atoms": "Ti6–O12", "group": "OH", "length_ang": 1.854, "bond_order": 0.89, "charge": -0.76, "hydrogen_bonds_accepted": 1, "angle_from_the_leaving_atom": 94}]}, {"point": "saddle 2", "what": "Between the two ends of its descents, Ti6–O5 breaks.", "unstable_mode_per_cm": "34i", "that_mode_mostly_changes": ["O5–Ti6"], "free_energy_at_25_C_kJ_per_mol": {"ωB97M-V": -40.4, "PBE0-D3(BJ)": -6.5, "r²SCAN-D4": -17.5, "LC-ωPBE-D3(BJ)": -33.9, "ωB97M-V in C-PCM": -41.3}, "energy_without_thermal_terms_by_ωB97M-V_kJ_per_mol": -136.5, "centre": "Ti6", "centre's_charge": 1.48, "centre's_neighbours": [{"atoms": "Ti6–O5", "group": "O(Ti), which leaves", "length_ang": 3.03, "bond_order": 0.04, "charge": -0.64, "hydrogen_bonds_accepted": 1}, {"atoms": "Ti6–O8", "group": "OH₂", "length_ang": 2.107, "bond_order": 0.34, "charge": -0.72, "hydrogen_bonds_accepted": 0, "angle_from_the_leaving_atom": 57}, {"atoms": "Ti6–F9", "group": "F", "length_ang": 1.886, "bond_order": 0.58, "charge": -0.56, "hydrogen_bonds_accepted": 1, "angle_from_the_leaving_atom": 93}, {"atoms": "Ti6–F10", "group": "F", "length_ang": 1.889, "bond_order": 0.58, "charge": -0.56, "hydrogen_bonds_accepted": 1, "angle_from_the_leaving_atom": 77}, {"atoms": "Ti6–O11", "group": "OH₂", "length_ang": 2.1, "bond_order": 0.35, "charge": -0.71, "hydrogen_bonds_accepted": 0, "angle_from_the_leaving_atom": 74}, {"atoms": "Ti6–O12", "group": "O", "length_ang": 1.633, "bond_order": 1.97, "charge": -0.65, "hydrogen_bonds_accepted": 0, "angle_from_the_leaving_atom": 159}]}, {"point": "the products' complex", "molecules": "TiH₉O₆⁺ + TiH₆O₄F₂", "free_energy_at_25_C_kJ_per_mol": {"ωB97M-V": -60.1, "PBE0-D3(BJ)": -23.9, "r²SCAN-D4": -41.1, "LC-ωPBE-D3(BJ)": -48.1, "ωB97M-V in C-PCM": -73.0}, "energy_without_thermal_terms_by_ωB97M-V_kJ_per_mol": -139.8, "centre": "Ti6", "centre's_charge": 1.49, "centre's_neighbours": [{"atoms": "Ti6–O5", "group": "OH(Ti), which leaves", "length_ang": 3.849, "bond_order": 0, "charge": -0.7, "hydrogen_bonds_accepted": 0}, {"atoms": "Ti6–O7", "group": "O", "length_ang": 1.662, "bond_order": 1.77, "charge": -0.68, "hydrogen_bonds_accepted": 1}, {"atoms": "Ti6–O8", "group": "OH₂", "length_ang": 2.173, "bond_order": 0.29, "charge": -0.71, "hydrogen_bonds_accepted": 0}, {"atoms": "Ti6–F9", "group": "F", "length_ang": 1.848, "bond_order": 0.69, "charge": -0.56, "hydrogen_bonds_accepted": 0}, {"atoms": "Ti6–F10", "group": "F", "length_ang": 1.881, "bond_order": 0.6, "charge": -0.55, "hydrogen_bonds_accepted": 1}, {"atoms": "Ti6–O12", "group": "OH₂", "length_ang": 2.439, "bond_order": 0.14, "charge": -0.76, "hydrogen_bonds_accepted": 0}, {"atoms": "Ti6–O14", "group": "OH₂", "length_ang": 2.098, "bond_order": 0.36, "charge": -0.72, "hydrogen_bonds_accepted": 0}]}], "barrier": {"at_25_C_kJ_per_mol": {"ωB97M-V": 54.1, "PBE0-D3(BJ)": 56.3, "r²SCAN-D4": 64.4, "LC-ωPBE-D3(BJ)": 46.1, "ωB97M-V in C-PCM": 74.8}, "range_over_the_methods_kJ_per_mol": 28.7, "that_range_as_percent_of_ωB97M-V's_barrier": 53, "by_ωB97M-V_it_runs": "from intermediate 1 to saddle 2", "its_parts_by_ωB97M-V_kJ_per_mol": {"energy_in_a_vacuum": 95.9, "the_continuum": -53.5, "zero_point_energy": 8.8, "thermal_enthalpy": -3.7, "minus_T_times_entropy": 6.6}, "the_same_rise_by_the_structures'_B3LYP-D4_kJ_per_mol": 42.6}, "rates": [{"celsius": 25, "barrier_by_ωB97M-V_kJ_per_mol": 54.1, "log10_of_the_rate_per_second_with_1_mol_per_L_of_etchant_with_its_parts_together": {"ωB97M-V": 3.3, "PBE0-D3(BJ)": 2.9, "r²SCAN-D4": 1.5, "LC-ωPBE-D3(BJ)": 4.7, "ωB97M-V in C-PCM": -0.3}}, {"celsius": 80, "barrier_by_ωB97M-V_kJ_per_mol": 55.4, "log10_of_the_rate_per_second_with_1_mol_per_L_of_etchant_with_its_parts_together": {"ωB97M-V": 4.7, "PBE0-D3(BJ)": 4.3, "r²SCAN-D4": 3.1, "LC-ωPBE-D3(BJ)": 5.9, "ωB97M-V in C-PCM": 1.6}}], "other_minima": [{"point": "intermediate 2", "what": "an intermediate with the bond whole, and a new group other than water on the metal", "molecules": "Ti₂H₁₃O₉F₂⁺ + H₂O", "free_energy_at_25_C_kJ_per_mol": {"ωB97M-V": -75.7, "PBE0-D3(BJ)": -44.5, "r²SCAN-D4": -63.9, "LC-ωPBE-D3(BJ)": -62.9, "ωB97M-V in C-PCM": -90.1}, "energy_without_thermal_terms_by_ωB97M-V_kJ_per_mol": -161.5, "centre": "Ti6", "centre's_charge": 1.61, "centre's_neighbours": [{"atoms": "Ti6–O5", "group": "OH(Ti), which leaves", "length_ang": 1.988, "bond_order": 0.54, "charge": -0.79, "hydrogen_bonds_accepted": 0}, {"atoms": "Ti6–O7", "group": "OH₂", "length_ang": 2.14, "bond_order": 0.34, "charge": -0.72, "hydrogen_bonds_accepted": 0, "angle_from_the_leaving_atom": 81}, {"atoms": "Ti6–O8", "group": "OH₂", "length_ang": 2.153, "bond_order": 0.32, "charge": -0.72, "hydrogen_bonds_accepted": 0, "angle_from_the_leaving_atom": 87}, {"atoms": "Ti6–F9", "group": "F", "length_ang": 1.825, "bond_order": 0.77, "charge": -0.51, "hydrogen_bonds_accepted": 0, "angle_from_the_leaving_atom": 164}, {"atoms": "Ti6–F10", "group": "F", "length_ang": 1.812, "bond_order": 0.8, "charge": -0.5, "hydrogen_bonds_accepted": 0, "angle_from_the_leaving_atom": 91}, {"atoms": "Ti6–O12", "group": "OH", "length_ang": 1.83, "bond_order": 0.96, "charge": -0.72, "hydrogen_bonds_accepted": 1, "angle_from_the_leaving_atom": 93}]}], "ways_into_side_wells": [{"from": "intermediate 1", "to": "intermediate 2", "point": "saddle 3", "what": "Between the two ends of its descents, H29 moves from O13 to O5.", "unstable_mode_per_cm": "789i", "that_mode_mostly_changes": ["O5–H29", "O13–H29"], "free_energy_at_25_C_kJ_per_mol": {"ωB97M-V": -51.5, "PBE0-D3(BJ)": -33.7, "r²SCAN-D4": -52.7, "LC-ωPBE-D3(BJ)": -42.7, "ωB97M-V in C-PCM": -63.1}, "energy_without_thermal_terms_by_ωB97M-V_kJ_per_mol": -121.7, "centre": "Ti6", "centre's_charge": 1.6, "centre's_neighbours": [{"atoms": "Ti6–O5", "group": "OH(Ti), which leaves", "length_ang": 1.964, "bond_order": 0.58, "charge": -0.76, "hydrogen_bonds_accepted": 0}, {"atoms": "Ti6–O7", "group": "OH₂", "length_ang": 2.147, "bond_order": 0.33, "charge": -0.72, "hydrogen_bonds_accepted": 0, "angle_from_the_leaving_atom": 85}, {"atoms": "Ti6–O8", "group": "OH", "length_ang": 1.832, "bond_order": 0.96, "charge": -0.73, "hydrogen_bonds_accepted": 1, "angle_from_the_leaving_atom": 97}, {"atoms": "Ti6–F9", "group": "F", "length_ang": 1.809, "bond_order": 0.81, "charge": -0.49, "hydrogen_bonds_accepted": 0, "angle_from_the_leaving_atom": 93}, {"atoms": "Ti6–F10", "group": "F", "length_ang": 1.836, "bond_order": 0.73, "charge": -0.53, "hydrogen_bonds_accepted": 0, "angle_from_the_leaving_atom": 160}, {"atoms": "Ti6–O12", "group": "OH₂", "length_ang": 2.17, "bond_order": 0.31, "charge": -0.72, "hydrogen_bonds_accepted": 0, "angle_from_the_leaving_atom": 83}], "other_changing_bonds": [{"atoms": "O5–H29", "length_ang": 1.206, "bond_order": 0.41}, {"atoms": "O13–H29", "length_ang": 1.215, "bond_order": 0.41}]}], "net_reaction": {"about": "That bond's reaction with the neutral reagent, between separate molecules in the continuum with no explicit water, each at 1 mol/L but for water, which is pure. Against eight measured equilibria, ωB97M-V's net reactions are 28 kJ/mol (109%) too favourable for the four in which HF replaces a borate's OH, and 6 (47%) off on average for the rest. Against the NBS tables (Wagman et al., J. Phys. Chem. Ref. Data 11, Suppl. 2, 1982), ωB97M-V in SMD hydrates a lone HF 14 kJ/mol (43%) too weakly, and a water 4 kJ/mol (16%) too strongly, which by itself makes the side with HF too high.", "smiles": "F + [OH][Ti]([OH])([OH])[O][Ti]([OH])([OH])[F] >> [OH][Ti]([OH])([F])[F] + [OH][Ti]([OH])([OH])[OH]", "free_energy_at_25_C_kJ_per_mol": {"ωB97M-V": -34.2, "PBE0-D3(BJ)": -30.1, "r²SCAN-D4": -33.7, "LC-ωPBE-D3(BJ)": -36.3, "CCSD(T)": -23.3, "ωB97M-V in C-PCM": -32.1}, "energy_without_thermal_terms_by_ωB97M-V_kJ_per_mol": -10.6}, "other_saddles_or_held_points": {"about": "These are the structures' own B3LYP-D4 energies, with no thermal terms, above the reactants' complex. None is on the paths above.", "list": [{"between": ["the products' complex", "intermediate 2"], "is_a_saddle": true, "energy_kJ_per_mol": 12.5, "changing_bonds_ang": ["O–Ti 3.26"]}, {"between": ["intermediate 1", "an intermediate with the bond whole, and a new group other than water on the metal"], "is_a_saddle": true, "energy_kJ_per_mol": 25.9, "changing_bonds_ang": ["Ti–F 2.28", "F–H 1.06", "O–H 1.31"]}, {"between": ["the reactants' complex", "an intermediate with the bond whole, and a new group other than water on the metal"], "is_a_saddle": true, "energy_kJ_per_mol": 38.3, "changing_bonds_ang": ["Ti–F 2.94"]}]}, "starts_in_the_search": 10548, "series": ["M(OH)₂F–OM(OH)₃, in which what changes is the element M", "Ti(OH)₂F–OTi(OH)₃ with each etchant"], "structures_ang": {"the separate cluster": ["O -1.925 -0.569 -0.131", "Ti -0.683 -0.409 -1.431", "O -1.068 0.923 -2.610", "O -0.479 -1.943 -2.391", "O 0.846 -0.020 -0.483", "Ti 1.305 0.154 1.232", "O 1.977 1.783 1.598", "O -0.243 -0.149 2.154", "F 2.538 -1.098 1.671", "H -1.635 -0.459 0.803", "H -1.525 1.748 -2.380", "H -0.603 -2.835 -2.029", "H 1.986 2.567 1.023", "H -0.491 0.308 2.975"], "the reactants' complex": ["O 1.751 -0.444 2.472", "Ti 0.197 0.278 1.898", "O -1.271 1.698 1.198", "O -0.934 -0.215 3.216", "O -0.333 -0.886 0.553", "Ti -0.351 -1.728 -1.000", "O 0.076 -2.416 -3.070", "O 1.625 -0.861 -1.344", "F 0.482 -3.302 -0.584", "F -0.462 2.252 -1.149", "O 1.342 1.283 0.297", "O -2.067 -2.336 -1.109", "O 0.758 2.094 2.967", "O -0.906 -0.024 -2.130", "H 2.635 -0.378 2.079", "H -1.111 1.997 0.252", "H -1.903 -0.160 3.233", "H -0.436 -2.008 -3.787", "H 1.743 -0.034 -0.818", "H -1.824 -0.031 -2.442", "H 0.742 1.786 -0.346", "H 1.880 -0.659 -2.258", "H 2.045 1.889 0.581", "H -2.817 -1.902 -0.672", "H 0.310 2.911 2.690", "H -2.181 1.362 1.238", "H 1.706 2.303 3.012", "H 0.032 -3.375 -3.220", "H -0.728 0.906 -1.759"], "saddle 1": ["O -0.175 -2.238 1.083", "Ti -0.674 -1.200 -0.641", "O -1.323 -2.719 -1.418", "O 1.107 -1.178 -1.290", "O -0.457 0.364 0.285", "Ti 0.189 2.086 0.154", "O -1.118 2.948 1.088", "O -0.395 2.297 -1.631", "F 1.434 3.467 0.048", "F 2.045 0.964 -0.873", "O 1.380 1.566 1.873", "O -1.335 -0.033 -2.236", "O -2.701 -1.034 0.148", "O 1.810 -1.064 2.390", "H 0.575 -1.854 1.623", "H 1.426 -1.738 -2.016", "H -2.144 -3.212 -1.559", "H -1.123 3.917 1.152", "H 0.096 2.850 -2.258", "H 1.708 -0.001 -1.105", "H 1.550 0.609 2.070", "H -0.036 -3.197 1.014", "H -0.980 0.914 -2.171", "H -1.192 -0.357 -3.139", "H 2.226 2.030 1.967", "H -3.437 -1.443 -0.335", "H -2.997 -0.149 0.418", "H 1.871 -1.258 3.340", "H 2.667 -1.337 2.019"], "intermediate 1": ["O 2.940 -0.584 0.782", "Ti -0.832 0.775 -0.428", "O -1.276 0.575 1.371", "O -0.012 2.423 -0.422", "O 0.589 -0.275 -0.489", "Ti 1.328 -1.875 0.148", "O 0.503 -1.262 2.074", "O -1.988 -0.983 -0.919", "F 2.264 -2.276 -1.364", "F 2.177 -3.129 1.212", "O -1.003 0.975 -2.595", "O -0.208 -2.855 -0.195", "O 2.444 2.029 0.845", "O -2.803 1.731 -0.659", "H -0.449 -3.661 0.290", "H -1.511 1.333 1.928", "H 3.131 2.550 0.403", "H 0.132 -1.980 2.610", "H -2.881 -1.059 -0.549", "H -3.521 1.424 -0.081", "H -1.135 0.156 -3.100", "H -1.483 -1.801 -0.654", "H -0.283 1.456 -3.034", "H -0.486 3.269 -0.385", "H -3.176 1.777 -1.554", "H 2.758 0.403 0.804", "H 3.391 -0.808 1.611", "H -0.216 -0.577 1.976", "H 1.606 2.251 0.376"], "saddle 2": ["O 0.024 1.073 1.420", "Ti 0.791 -0.905 0.897", "O 2.536 0.191 0.487", "O 1.556 -0.487 3.196", "O 0.401 -1.009 -0.708", "Ti 0.194 1.588 -2.254", "O -2.854 -0.055 0.169", "O 0.497 -0.284 -3.173", "F -0.316 2.562 -0.722", "F 2.003 1.548 -1.713", "O -1.767 0.844 -2.140", "O 0.134 2.602 -3.533", "O -1.101 -1.395 1.710", "O 1.524 -2.548 1.319", "H -0.150 1.683 0.661", "H 2.915 0.736 1.196", "H 1.581 -1.286 3.745", "H 1.313 -0.409 -3.685", "H -3.157 0.723 0.668", "H -3.666 -0.542 -0.048", "H -2.140 0.502 -1.280", "H 0.548 -0.871 -2.365", "H -2.073 0.244 -2.839", "H 2.452 0.761 -0.320", "H -1.836 -0.972 1.185", "H -1.298 -2.344 1.762", "H -0.741 1.135 2.013", "H 1.046 0.160 3.707", "H 1.584 -3.244 0.646"], "the products' complex": ["O 0.237 -3.486 -0.937", "Ti 0.102 -1.348 -1.642", "O -0.797 -1.933 -3.113", "O -1.242 -1.188 -0.352", "O 0.331 0.378 -2.011", "Ti 0.288 2.035 1.463", "O 1.291 0.713 1.549", "O -0.481 2.029 3.495", "F 1.324 3.442 2.063", "F 0.363 2.454 -0.369", "O 1.905 -2.069 -2.661", "O -1.513 3.676 1.359", "O 1.615 -1.246 -0.132", "O -1.454 0.901 1.173", "H 0.653 -4.101 -1.563", "H -0.946 -2.862 -3.351", "H -1.896 -1.889 -0.204", "H 0.385 1.172 -1.423", "H -0.915 1.213 3.795", "H -1.399 0.078 0.588", "H -1.355 4.387 0.717", "H 0.151 2.271 4.193", "H 1.911 -1.991 -3.629", "H -1.685 4.129 2.199", "H 2.751 -1.708 -2.348", "H 1.720 -2.066 0.377", "H 1.504 -0.499 0.538", "H -0.607 -3.894 -0.686", "H -2.242 1.403 0.911"], "intermediate 2": ["O 1.148 -2.076 -0.931", "Ti -0.460 -1.171 -1.066", "O -2.053 0.282 -1.430", "O -1.111 -1.557 0.625", "O 0.426 0.573 -0.386", "Ti 0.084 1.980 0.976", "O 1.993 1.312 1.674", "O -0.612 0.407 2.272", "F 0.124 3.004 2.486", "F 0.841 3.241 -0.084", "O 2.600 -1.215 1.270", "O -1.672 2.159 0.493", "O -1.439 -2.293 -2.098", "O 0.285 -0.316 -2.985", "H 1.728 -2.200 -1.700", "H -2.949 -0.089 -1.419", "H -1.918 -2.080 0.757", "H 1.349 0.577 -0.692", "H -0.844 -0.415 1.744", "H 2.246 1.566 2.576", "H -2.048 1.025 -0.774", "H 0.021 0.128 2.952", "H 2.091 -1.553 0.494", "H -2.410 2.108 1.125", "H 2.335 -1.782 2.011", "H -2.182 -2.105 -2.693", "H 0.470 0.637 -2.993", "H 2.231 0.337 1.556", "H -0.276 -0.484 -3.760"], "saddle 3": ["O 0.294 -2.341 1.150", "Ti 1.191 -0.730 0.959", "O 2.208 -0.474 -0.581", "O 1.559 0.392 2.335", "O -0.314 0.157 0.267", "Ti -1.496 0.031 -1.297", "O 0.289 -0.459 -2.385", "O -1.306 1.761 -1.869", "F -2.985 0.313 -0.310", "F -2.314 -0.651 -2.792", "O -1.628 3.763 -0.028", "O -1.546 -2.068 -0.745", "O -1.000 1.957 1.735", "O 2.894 -1.919 1.735", "H 0.713 -3.174 1.419", "H 3.050 -0.938 -0.716", "H 1.574 0.151 3.276", "H 0.263 -1.275 -2.909", "H -0.894 -2.348 -0.045", "H 3.167 -2.704 1.232", "H -1.576 3.128 -0.783", "H -0.792 2.009 -2.656", "H -2.555 4.047 0.009", "H -1.504 -2.723 -1.459", "H 3.708 -1.419 1.912", "H -0.213 2.219 2.243", "H -1.252 2.735 1.135", "H 1.121 -0.494 -1.830", "H -0.656 1.054 0.998"]}, "run_times": ["search by a learned potential (OrbMol-v2) plus a model of solvation (29 atoms): 546 s on 32 vCPUs (AMD EPYC).", "convergence of saddles, with the descents to their ends, by B3LYP-D4 in C-PCM water, in PySCF, 14 runs (29 atoms): 552 to 2,400 s each on 16 vCPUs (AMD EPYC).", "relaxation of the lowest candidates by B3LYP-D4 in C-PCM water, in PySCF, 13 runs (29 atoms): 49 to 1,106 s each on 16 vCPUs (AMD EPYC, Intel Xeon).", "search by a learned potential (OrbMol-v2) plus a model of solvation, 5 runs (14 to 29 atoms): 125 to 2,720 s each on 16 vCPUs (AMD EPYC, Intel Xeon).", "vibrations by B3LYP-D4 in C-PCM water, in PySCF, 10 runs (29 atoms): 1,019 to 1,749 s each on 32 vCPUs (AMD EPYC, Intel Xeon).", "def2-TZVPD single points in PySCF, in four functionals in SMD water, and in ωB97M-V also in C-PCM and a vacuum, 20 runs (29 atoms): 1,053 to 1,531 s each on 8 vCPUs (AMD EPYC, Intel Xeon).", "relaxation of the lowest candidates by B3LYP-D4 in C-PCM water, in PySCF (14 atoms): 342 s on 8 vCPUs (AMD EPYC).", "vibrations by B3LYP-D4 in C-PCM water, in PySCF (14 atoms): 234 s on 16 vCPUs (AMD EPYC).", "relaxation of the lowest candidates by B3LYP-D4 in C-PCM water, in PySCF, 8 runs (2 to 15 atoms): 12 to 244 s each on 4 vCPUs (AMD EPYC, Intel Xeon).", "vibrations by B3LYP-D4 in C-PCM water, in PySCF, 4 runs (2 to 15 atoms): 7 to 311 s each on 4 vCPUs (AMD EPYC, Intel Xeon).", "search by a learned potential (OrbMol-v2) plus a model of solvation, 3 runs (2 to 9 atoms): 11 to 205 s each on 4 vCPUs (AMD EPYC, Intel Xeon).", "def2-TZVPD single points in PySCF, in four functionals in SMD water, and in ωB97M-V also in C-PCM and a vacuum, 5 runs (2 to 15 atoms): 11 to 505 s each on 4 vCPUs (AMD EPYC)."]}